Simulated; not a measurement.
{"material": "amorphous SiO₂/largely crystalline HfO₂ with an oxide layer of 75% Sn and 25% Al", "family": "dipole layers between amorphous silica and largely crystalline hafnia", "design": {"dopant": "Sn", "codopant": "Al", "share": 25}, "added_cations_1e14_per_cm2": {"Al": 1.81, "Sn": 5.44}, "method": "Learned potentials made this structure. NEP89 quenched the two films, and PET-MAD relaxed them, and then, with every mass set to 25 u, melted the middle of the stack at 5000 K, held it at 3200 K for 4.5 ps, cooled it to 1400 K in 9 ps and then to 100 K, and relaxed it. r²SCAN at 500 eV (PAW, Γ point, dipole correction) then relaxed it for up to 12 steps, towards 0.12 eV/Å. Atoms tagged 0 stayed where the potentials put them, and those tagged 2 moved as one body. The undoped stacks' and crystalline oxides' values were calculated beforehand in the DFT code, with the same PAW files. A threshold shift is the vacuum step of a blank, which is the same stack with a layer of HfO₂, less this stack's.", "check_against_measurements": "This method missed its check: for six elements, differences between mean shifts were 0.32 V off, where 0.25 was allowed and predicting no change gives 0.44. That supports a large change's direction, and not its size. The other quantities are unchecked. Measured with Al alone, in other stacks: +40 mV for each 10¹⁴/cm² (Suarez-Segovia et al., IEEE Electron Device Letters), and +0.12 V for 0.56 nm of its oxide (Zheng et al., IEEE Transactions on Electron Devices, 2022). No measured shift was compared for Sn.", "limits": "There is no silicon channel, gate metal or fixed charge, and the layer was put at the interface by hand. The potentials have no explicit long-range electrostatics. PET-MAD's energies favour large dipoles more than r²SCAN's do, so it probably exaggerates differences between layers. The slab's free faces can set its gap. The melt's height is fixed by an assumed volume for each oxide, which the added thickness mostly repeats.", "note": "This is one small glass. Its step scatters from glass to glass by 0.6 to 1.2 V, depending on the layer, so only the mean of many is a prediction. A state's shares are as the DFT code divides it among the atoms, and another division would give other shares.", "zero_of_the_shifts": "The blank only adds HfO₂ to HfO₂, which should shift nothing, yet its vacuum step lies 0.26 ± 0.05 V from that of the stack with no layer, for an unknown cause. So the zero of these shifts is unsure by about that much, and those from the blank were mostly more negative than the measured ones.", "threshold_shift_of_all_cells_V": {"mean": 0.015, "standard_error": 0.067, "cells": 117, "mean_from_the_stack_with_no_layer": 0.282}, "r2SCAN": {"vacuum_step_hafnia_less_silica_eV": -1.773, "slab_gap_eV": 2.991, "highest_filled_state_shares": {"O": 0.96, "Si": 0.0, "Hf": 0.02, "Sn": 0.01, "Al": 0.01}, "lowest_empty_state_shares": {"O": 0.59, "Si": 0.02, "Hf": 0.05, "Sn": 0.32, "Al": 0.01}, "threshold_shift_V": 0.181, "largest_force_left_eV_per_angstrom": 0.069, "dopants": {"Al": {"effective_coordination_number": 3.81, "oxygen_bond_angstrom": 1.776, "share_of_its_oxygens_on_Si": 0.38, "share_of_its_oxygens_on_Hf": 0.5}, "Sn": {"effective_coordination_number": 4.97, "oxygen_bond_angstrom": 2.024, "share_of_its_oxygens_on_Si": 0.31, "share_of_its_oxygens_on_Hf": 0.69}}, "Si_O_Si_bridges": 41, "oxygens_on_one_Si": 14, "O_O_bonds": 0}, "structure_from_the_learned_potentials": {"cell_angstrom": [10.5, 10.5, 29.0], "elements": "O O O Si O Si O Si O O O Si Si O Si O Si O O Si O O O Si Si O O O Si Si O Si O Si O Si O Si O Si O O Si O Si O O O O Si O O O O O O O O O O Si O Si O Si O O O O O Si O O O O O Hf O Hf Hf Hf Hf O O O O Hf O O Hf O O Hf O O Hf O O Hf O O O Hf O O O O Hf O Hf Hf O O O Hf O Hf O Hf O Hf O O Hf O O O O O O O O O O Hf Hf O Hf O Hf O O Hf O O O O O O Sn O O Sn O O Sn Sn Sn O O O Sn Al Al O O O", "tags": "00010110010111000001011011011100011010101001101101001010110000110101000111112111221121212222221222112111212122122211121211122221211211212212211211111111111111111111111", "positions_angstrom": [[5.747, 2.725, 7.61], [1.735, 3.892, 5.641], [0.318, 4.396, 7.788], [6.445, 2.909, 9.054], [6.294, 5.914, 7.47], [6.144, 4.906, 11.021], [0.977, 4.239, 10.318], [0.259, 4.372, 6.16], [9.318, 0.576, 5.379], [0.989, 0.969, 14.728], [5.131, 6.697, 5.374], [8.463, 6.3, 11.322], [0.23, 5.207, 9.26], [10.069, 10.091, 12.626], [8.843, 1.992, 6.04], [10.344, 5.91, 5.757], [7.461, 5.685, 8.572], [9.013, 8.357, 6.019], [1.593, 8.544, 7.743], [6.559, 8.914, 11.246], [6.5, 4.325, 5.419], [5.602, 8.855, 9.911], [9.63, 6.685, 12.275], [5.953, 2.95, 6.021], [1.554, 8.108, 9.367], [5.29, 5.312, 12.318], [3.918, 0.04, 8.606], [7.673, 4.842, 11.765], [3.903, 3.254, 15.293], [4.28, 8.936, 8.992], [9.634, 3.344, 5.55], [9.035, 6.769, 6.221], [1.346, 0.962, 8.412], [1.154, 3.795, 11.889], [3.664, 10.093, 15.687], [6.416, 5.857, 5.84], [7.418, 7.54, 11.514], [2.049, 9.017, 6.261], [7.081, 1.523, 9.512], [10.226, 0.905, 8.443], [6.512, 6.048, 9.899], [4.352, 7.884, 7.713], [3.193, 3.701, 6.369], [1.052, 6.584, 9.195], [5.658, 4.947, 13.887], [0.735, 9.336, 5.403], [3.078, 8.303, 9.868], [1.62, 5.046, 12.847], [9.304, 1.963, 7.609], [8.157, 0.936, 10.599], [8.743, 6.346, 7.794], [9.842, 10.011, 7.716], [2.122, 2.56, 12.151], [4.4, 3.028, 5.456], [5.694, 9.403, 12.552], [3.531, 5.275, 6.85], [5.573, 3.561, 10.312], [5.135, 3.068, 16.312], [7.236, 1.981, 5.704], [2.794, 10.474, 6.368], [9.833, 9.723, 6.116], [7.792, 6.409, 5.266], [0.952, 9.258, 12.257], [1.075, 8.078, 13.414], [3.943, 6.858, 6.476], [9.656, 1.009, 9.953], [7.516, 4.09, 8.889], [9.212, 5.698, 9.951], [2.828, 7.73, 5.663], [3.059, 2.506, 7.491], [2.815, 0.906, 7.721], [7.748, 9.918, 10.845], [1.435, 9.849, 17.374], [3.517, 1.754, 17.932], [2.516, 7.53, 15.821], [6.561, 3.561, 14.054], [0.504, 5.591, 23.304], [0.347, 7.536, 18.096], [8.44, 3.274, 13.149], [0.321, 1.987, 19.601], [2.255, 8.255, 22.199], [7.503, 5.592, 23.304], [4.182, 4.609, 14.464], [8.601, 1.982, 14.829], [7.505, 6.844, 21.72], [7.574, 9.51, 18.477], [9.253, 8.255, 22.202], [0.766, 4.517, 18.92], [7.502, 4.12, 21.916], [5.751, 3.004, 22.206], [0.503, 9.37, 21.916], [9.252, 4.444, 23.731], [7.505, 0.339, 23.31], [7.501, 1.593, 21.728], [5.634, 8.521, 15.667], [0.504, 0.338, 23.31], [5.758, 9.692, 23.731], [2.254, 4.441, 23.733], [0.222, 6.254, 19.64], [0.961, 2.048, 17.737], [7.506, 9.372, 21.913], [5.584, 0.27, 19.754], [7.55, 7.397, 19.343], [9.74, 0.302, 19.511], [5.748, 1.636, 23.682], [4.212, 8.063, 18.023], [2.252, 6.884, 23.671], [0.685, 9.287, 19.312], [5.753, 6.886, 23.674], [4.002, 5.591, 23.302], [7.41, 4.063, 19.133], [4.0, 4.118, 21.914], [9.251, 9.69, 23.734], [9.255, 1.634, 23.682], [3.785, 1.036, 19.751], [9.432, 8.108, 20.106], [5.522, 10.062, 14.444], [2.251, 1.631, 23.684], [7.51, 9.191, 16.496], [5.751, 4.446, 23.728], [2.253, 0.996, 16.402], [5.838, 8.046, 20.162], [6.036, 2.963, 20.086], [2.251, 3.001, 22.209], [0.503, 6.843, 21.718], [4.004, 6.844, 21.718], [2.256, 9.689, 23.729], [6.221, 5.768, 19.137], [9.256, 6.884, 23.676], [6.39, 0.56, 16.049], [2.03, 7.84, 20.074], [0.503, 1.591, 21.727], [7.711, 4.276, 16.96], [3.489, 5.199, 18.692], [9.251, 3.003, 22.208], [4.293, 6.801, 19.454], [4.0, 1.592, 21.726], [5.756, 8.255, 22.2], [8.797, 5.662, 19.464], [4.006, 0.338, 23.309], [4.008, 9.371, 21.915], [9.069, 2.919, 20.062], [7.436, 0.815, 19.62], [0.503, 4.118, 21.916], [0.768, 8.78, 10.657], [10.089, 6.812, 15.475], [9.592, 9.512, 16.056], [9.209, 4.829, 14.343], [7.506, 2.08, 18.094], [0.769, 8.25, 16.251], [7.974, 1.756, 11.969], [7.808, 7.266, 17.141], [0.325, 6.212, 13.693], [10.178, 3.353, 12.352], [2.325, 2.721, 20.086], [9.484, 0.19, 14.382], [2.442, 3.65, 18.174], [7.007, 2.472, 16.148], [6.523, 6.08, 14.648], [3.549, 1.844, 14.457], [7.646, 9.713, 14.435], [8.179, 5.821, 15.753], [2.174, 1.291, 13.314], [3.909, 8.446, 16.376], [2.514, 3.371, 16.151], [2.026, 0.133, 19.882], [2.212, 10.254, 12.506]]}, "structure_after_r2SCAN": {"cell_angstrom": [10.5, 10.5, 29.0], "elements": "O O O Si O Si O Si O O O Si Si O Si O Si O O Si O O O Si Si O O O Si Si O Si O Si O Si O Si O Si O O Si O Si O O O O Si O O O O O O O O O O Si O Si O Si O O O O O Si O O O O O Hf O Hf Hf Hf Hf O O O O Hf O O Hf O O Hf O O Hf O O Hf O O O Hf O O O O Hf O Hf Hf O O O Hf O Hf O Hf O Hf O O Hf O O O O O O O O O O Hf Hf O Hf O Hf O O Hf O O O O O O Sn O O Sn O O Sn Sn Sn O O O Sn Al Al O O O", "tags": "00010110010111000001011011011100011010101001101101001010110000110101000111112111221121212222221222112111212122122211121211122221211211212212211211111111111111111111111", "positions_angstrom": [[5.747, 2.725, 7.61], [1.735, 3.892, 5.641], [0.318, 4.396, 7.788], [6.455, 2.896, 9.046], [6.294, 5.914, 7.47], [6.225, 4.899, 10.978], [1.072, 4.155, 10.233], [0.259, 4.372, 6.16], [9.318, 0.576, 5.379], [1.192, 0.935, 14.507], [5.131, 6.697, 5.374], [8.566, 6.304, 11.292], [0.316, 5.178, 9.243], [10.215, 10.109, 12.455], [8.843, 1.992, 6.04], [10.344, 5.91, 5.757], [7.461, 5.685, 8.572], [9.013, 8.357, 6.019], [1.593, 8.544, 7.743], [6.637, 8.887, 11.142], [6.5, 4.325, 5.419], [5.673, 8.844, 9.82], [9.674, 6.736, 12.298], [5.953, 2.95, 6.021], [1.627, 8.056, 9.33], [5.404, 5.36, 12.263], [3.918, 0.04, 8.606], [7.778, 4.827, 11.689], [4.124, 3.132, 15.085], [4.311, 8.945, 8.97], [9.634, 3.344, 5.55], [9.035, 6.769, 6.221], [1.346, 0.962, 8.412], [1.301, 3.688, 11.776], [3.794, 9.946, 15.455], [6.416, 5.857, 5.84], [7.5, 7.524, 11.444], [2.049, 9.017, 6.261], [7.104, 1.508, 9.473], [10.226, 0.905, 8.443], [6.536, 6.061, 9.877], [4.352, 7.884, 7.713], [3.193, 3.701, 6.369], [1.199, 6.514, 9.161], [5.807, 4.914, 13.792], [0.735, 9.336, 5.403], [3.132, 8.295, 9.864], [1.734, 4.985, 12.692], [9.304, 1.963, 7.609], [8.182, 0.905, 10.545], [8.743, 6.346, 7.794], [9.842, 10.011, 7.716], [2.355, 2.522, 12.01], [4.4, 3.028, 5.456], [5.765, 9.403, 12.418], [3.531, 5.275, 6.85], [5.613, 3.543, 10.322], [5.337, 3.019, 16.136], [7.236, 1.981, 5.704], [2.794, 10.474, 6.368], [9.833, 9.723, 6.116], [7.792, 6.409, 5.266], [1.064, 9.222, 12.151], [1.151, 8.08, 13.374], [3.943, 6.858, 6.476], [9.689, 1.032, 9.95], [7.516, 4.09, 8.889], [9.349, 5.692, 9.958], [2.828, 7.73, 5.663], [3.059, 2.506, 7.491], [2.815, 0.906, 7.721], [7.836, 9.868, 10.723], [1.598, 9.769, 17.106], [3.749, 1.625, 17.649], [2.706, 7.384, 15.584], [6.71, 3.523, 13.904], [0.783, 5.486, 23.018], [0.583, 7.476, 17.818], [8.591, 3.231, 13.011], [0.587, 1.886, 19.338], [2.534, 8.15, 21.913], [7.782, 5.487, 23.018], [4.326, 4.531, 14.32], [8.796, 1.972, 14.697], [7.783, 6.739, 21.434], [7.831, 9.434, 18.211], [9.532, 8.15, 21.916], [1.058, 4.463, 18.596], [7.78, 4.015, 21.63], [6.029, 2.899, 21.92], [0.781, 9.265, 21.63], [9.53, 4.339, 23.445], [7.783, 0.234, 23.024], [7.78, 1.488, 21.442], [5.819, 8.499, 15.408], [0.782, 0.233, 23.024], [6.037, 9.587, 23.446], [2.532, 4.337, 23.448], [0.518, 6.182, 19.342], [1.175, 1.948, 17.478], [7.785, 9.268, 21.627], [5.858, 0.19, 19.481], [7.828, 7.321, 19.07], [9.989, 0.22, 19.26], [6.027, 1.531, 23.397], [4.448, 7.9, 17.737], [2.53, 6.779, 23.386], [0.924, 9.193, 19.048], [6.032, 6.782, 23.388], [4.281, 5.486, 23.016], [7.699, 3.981, 18.913], [4.278, 4.013, 21.628], [9.53, 9.585, 23.448], [9.534, 1.529, 23.397], [4.058, 0.93, 19.472], [9.7, 8.031, 19.833], [5.606, 10.114, 14.277], [2.529, 1.527, 23.399], [7.672, 9.137, 16.227], [6.029, 4.341, 23.442], [2.435, 0.895, 16.178], [6.111, 7.958, 19.877], [6.294, 2.888, 19.818], [2.53, 2.896, 21.923], [0.782, 6.738, 21.433], [4.282, 6.739, 21.433], [2.534, 9.584, 23.444], [6.502, 5.682, 18.877], [9.534, 6.78, 23.39], [6.523, 0.516, 15.907], [2.26, 7.735, 19.789], [0.782, 1.486, 21.441], [7.937, 4.195, 16.764], [3.79, 5.056, 18.426], [9.53, 2.898, 21.922], [4.607, 6.658, 19.176], [4.279, 1.487, 21.441], [6.035, 8.15, 21.914], [9.082, 5.592, 19.174], [4.284, 0.234, 23.024], [4.286, 9.266, 21.63], [9.364, 2.847, 19.796], [7.723, 0.694, 19.358], [0.782, 4.013, 21.631], [0.8, 8.688, 10.599], [10.29, 6.677, 15.362], [9.771, 9.404, 15.767], [9.368, 4.765, 14.166], [7.802, 1.993, 17.864], [0.976, 8.185, 15.958], [7.99, 1.689, 11.929], [7.994, 7.216, 16.901], [0.477, 6.144, 13.566], [10.358, 3.162, 12.26], [2.602, 2.629, 19.798], [9.633, 0.185, 14.197], [2.702, 3.546, 17.902], [7.196, 2.403, 15.982], [6.678, 6.023, 14.568], [3.858, 1.701, 14.228], [7.783, 9.782, 14.225], [8.374, 5.748, 15.589], [2.387, 1.207, 13.116], [4.114, 8.292, 16.101], [2.706, 3.214, 15.887], [2.29, 0.038, 19.591], [2.367, 10.169, 12.318]]}, "run_times": ["melt and quench of 2 cells with the learned potential PET-MAD, 64 runs (167 atoms): 3,048 to 6,376 s each on 4 vCPUs (AMD EPYC, Intel Xeon).", "r²SCAN relaxation, 128 runs (167 atoms): 121 to 1,069 s each on 16 vCPUs (AMD EPYC, Intel Xeon).", "HSE06 single point, 2 runs (167 atoms): 649 to 962 s each on 16 vCPUs (Intel Xeon)."]}